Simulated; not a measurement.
{"formula": "ScNi2Ge", "space_group": "P6_3/mmc", "property": "orbital make-up of the electronic states", "method": {"name": "r²SCAN, with Löwdin's projections of the states", "program": "our DFT code", "known_error": "In our tests on 61 crystals, our DFT code and VASP agreed within 0.05 eV on a centre and 1 point on a share nine times in ten, but another choice of orbitals often changes a share by 10 to 60% of itself, and typically moves a centre by 0.1 eV, or by 0.3 for an early metal's d and 0.7 for a metal's p."}, "notes": ["Our DFT code projects the states on free atoms' orbitals, made orthogonal by Löwdin's method, and our own script averages over energy, so counts and shares are approximate.", "A shell's centre is the mean energy of the middle 80% of its filled states, over all its element's atoms, and its marks are the means around their 10% and 90% points. Its count includes its share of the bonds, so a formally empty shell has one too.", "Energies are from the Fermi level, and states are counted down to −12 eV, or −17 for Sc 3d, Ge 4s and Ge 4p. A shell may have gaps between its marks, so its centre is a mean and needn't be a level. Weight in a distant band can pull a mark far out, and the centre too.", "Densities of states are of both spins, and are converged to about 5%, except beside narrow peaks and in dips. Those at the Fermi level are averaged over about 0.1 eV, so beside a steep edge they take in its tail.", "The rest of the states lies in shells that aren't named, such as most elements' outer s, or in no orbital, as between the atoms. Most metals' empty p shells aren't projected on, so their neighbours' counts and shares take in part of that weight.", "The d shell of Sc is wide enough to take in part of the neighbours' states, so its weight in the filled states and at the Fermi level can be too high."], "structure": {"cell": {"a": 3.995, "c": 8.17}, "sites": [["Sc", "2c", "1/3", "2/3", 0.25], ["Ni", "4f", "1/3", "2/3", 0.5806], ["Ge", "2a", 0, 0, 0]], "relaxed_in": "r²SCAN", "starting_structure": "a calculated one from the Alexandria database"}, "values": {"filled_shells": {"Sc 3d": {"electrons_per_atom": 1.9, "centre_eV": -2.17, "lower_mark_eV": -5.8, "upper_mark_eV": -0.3}, "Ni 3d": {"electrons_per_atom": 8.9, "centre_eV": -2.01, "lower_mark_eV": -3.5, "upper_mark_eV": -0.9}, "Ge 4s": {"electrons_per_atom": 1.4, "centre_eV": -9.5, "lower_mark_eV": -10.6, "upper_mark_eV": -4.9}, "Ge 4p": {"electrons_per_atom": 3.3, "centre_eV": -3.68, "lower_mark_eV": -5.8, "upper_mark_eV": -0.7}}, "states_at_the_fermi_level_per_eV_per_atom": 0.51, "mean_states_per_eV_per_atom_in_ranges_from_the_fermi_level": {"−1.5 to 0 eV": 1.16, "−0.3 to 0 eV": 0.63, "0 to 0.3 eV": 0.35, "0 to 1.5 eV": 0.45}, "shares_at_the_fermi_level_percent": {"Ni 3d": 34, "Sc 3d": 29, "Ge 4p": 19, "Ge 4s": 1, "the rest": 18}, "states_at_the_fermi_level_per_eV_per_atom_of_its_element": {"Sc 3d": 0.58, "Ni 3d": 0.34, "Ge 4s": 0.017, "Ge 4p": 0.39}}, "ground_state": {"method": "r²SCAN", "program": "our DFT code", "energy_above_hull_meV_per_atom": 27, "magnetic_order": "none"}, "notes_on_the_results": {"notes": ["Within 1.5 eV of the Fermi level the density of states, per eV and atom and averaged over about 0.1 eV, is highest (2.67) at −1.45 eV. It stays above half of that from −2.83 to −1.23 eV, which reaches beyond those 1.5 eV. Within 1.5 eV of the Fermi level it is lowest (0.21) at +0.35 eV."]}, "run_times": {"this_property": ["Our DFT code, r²SCAN single point with density of states (8 atoms, 500 k-points, 2,888-point k-mesh for the density of states): 33 s on 4 vCPUs (AMD EPYC)."]}}